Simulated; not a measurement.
{"formula": "HgIn", "space_group": "R-3m", "property": "relaxed structure and formation energy", "method": {"name": "r²SCAN", "program": "our DFT code", "known_error": "On alloys and other crystals with few anions or none in our tests, it missed measured formation enthalpies by 0.05 eV per atom and volumes by 1.5% on average. Its competing phases and elements may have used one too. Put on one zero, their energies agreed within 0.13 meV per atom in nine of ten, but about one magnetic run in fifty ended in another state."}, "notes": ["A learned potential took the relaxation's first steps, and DFT finished it. No distortion of lower symmetry was looked for, except any that an order of spins or orbitals brings, so the crystal may be unstable against one.", "The values with spin–orbit coupling rest on a further run, with no atom moved. All the others leave it out. In our tests on six compounds, our DFT code and VASP differed by 0.01 eV per atom on average in the coupling's effect on the formation energy.", "The hull is built from a list of measured and predicted phases of these elements, in the same method. Most of those were relaxed by a learned potential and then loosely by DFT, which in a few left the potential's cell as it was.", "The states at the Fermi level are averaged over about 0.1 eV."], "caution": "Some of these results are doubtful; see the notes after them.", "structure": {"cell": {"a": 3.714, "c": 12.943}, "sites": [["Hg", "3a", 0, 0, 0], ["In", "3b", 0, 0, 0.5]], "relaxed_in": "r²SCAN", "before_relaxation": {"source": "a measured one from the Crystallography Open Database", "space_group": "R-3m", "cell": {"a": 3.572, "c": 13.168}, "sites": [["Hg", "3a", 0, 0, 0], ["In", "3b", 0, 0, 0.5]]}}, "values": {"formation_energy_eV_per_atom": -0.021, "energy_above_hull_meV_per_atom": 0, "cohesive_energy_eV_per_atom": 1.45, "band_gap_eV": 0.0, "states_at_fermi_level_per_eV_per_atom": 0.43, "unenhanced_sommerfeld_coefficient_mJ_per_K2_per_mol_of_atoms": 1.01, "density_g_per_cm3": 10.16, "volume_Å3_per_atom": 25.77, "magnetic_order": "none", "formation_energy_with_spin_orbit_eV_per_atom": -0.043, "band_gap_with_spin_orbit_eV": 0.0, "states_at_fermi_level_with_spin_orbit_per_eV_per_atom": 0.43, "dimensions_of_bonding": 3, "is_polar": false, "nearest_neighbours_Å": {"Hg–In": 3.04}, "neighbours": {"Hg": "6 In at 3.04 Å [octahedron, angles 75 to 105°]", "In": "6 Hg at 3.04 Å and 6 In at 3.71 Å [distorted cuboctahedron]"}, "shortest_distances_of_other_pairs_Å": {"Hg–Hg": 3.71}, "lowest_mixture_of_other_formulas": [{"formula": "Hg5In4", "space_group": "P-1", "share_of_atoms": 0.643, "formation_energy_eV_per_atom": -0.014, "structure_is_from": "Alexandria"}, {"formula": "Hg2In3", "space_group": "R-3m", "share_of_atoms": 0.357, "formation_energy_eV_per_atom": -0.017, "structure_is_from": "Alexandria"}], "energy_above_that_mixture_meV_per_atom": -6}, "measured": ["Measured at an unlisted temperature: a = 3.572 Å and c = 13.168 Å (Acta Crystallographica B 28, 320, 1972; COD 2106113). The relaxed volume is 6.3% larger.", "The measured melting point is 254 K, by thermal analysis (Coles et al., Journal of the Less Common Metals, 1963).", "The measured superconducting critical temperature is 3.81 K, by an induced-current method (Merriam et al., Physical Review, 1963).", "Measured: band gap 0 eV (a metal, no gap).", "Measured: volume 24.12 Å³/atom (diffraction).", "Measured: volume 24.25 Å³/atom (diffraction)."], "notes_on_the_results": {"notes": ["Its volume ends 6% larger than in the measured structure from which it began, which is beyond the usual error.", "The formation energy is relative to solid Hg and tetragonal In.", "Another structure of this formula, one built by analogy in space group Pm-3m, lies 42 meV per atom above the crystal.", "The relaxed crystal is itself among the listed phases, one from the Materials Project, and the Materials Project or the COD lists a sample in its space group.", "No lower state came from starting with parallel spins."]}, "run_times": {"relaxation_and_ground_state": ["Our DFT code, r²SCAN single point, 4 runs (2 atoms): from 5 s (196 k-points, spin-polarised) to 14 s (11×11×11 k-mesh, spin-polarised, light settings) on 4 vCPUs, summing to 40 s.", "Our DFT code, r²SCAN relaxation (2 atoms, 2,048 k-points, 4 steps): 12 s on 4 vCPUs (AMD EPYC).", "Our DFT code, r²SCAN relaxation (2 atoms, 5,324 k-points, 7 steps): 13 s on 16 vCPUs (AMD EPYC).", "Our DFT code, r²SCAN single point with band energies (2 atoms, 972 k-points, bands at 434 k-points): 11 s on 4 vCPUs (AMD EPYC).", "Our DFT code, r²SCAN single point with density of states (2 atoms, 3,125 k-points): 19 s on 4 vCPUs (Intel Xeon).", "Our DFT code, r²SCAN+SOC single point with density of states (2 atoms, 3,125 k-points): 12 s on 16 vCPUs (AMD EPYC).", "Together these used 12 vCPU-minutes."]}}